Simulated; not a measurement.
{"formula": "SrGe2", "space_group": "P-3m1", "property": "relaxed structure and ground state", "method": {"name": "revPBE+D3", "program": "dft", "in_general": "The crystal is relaxed with density functional theory in a plane-wave PAW code, using revPBE+D3, with spin. That is revPBE, a GGA functional, with the D3(BJ) correction for dispersion forces. DFT starts from a learned potential's guess (PET-MAD or PET-OMat) where that lies near the starting structure, and from the starting structure too where the guess goes far. A few collinear magnetic orders are tried wherever a moment survives, and the relaxation keeps the starting symmetry unless such an order lowers it. All this is at 0 K, for perfectly ordered crystals, without zero-point energy, spin–orbit coupling or a Hubbard U."}, "structure": {"cell": {"a": 4.11, "c": 5.064}, "sites": [["Sr", "1a", 0, 0, 0], ["Ge", "2d", "1/3", "2/3", 0.402]], "relaxed_in": "revPBE+D3", "starting_structure": "a measured one from the Crystallography Open Database", "before_relaxation": {"space_group": "P-3m1", "cell": {"a": 4.104, "c": 5.165}, "sites": [["Sr", "1a", 0, 0, 0], ["Ge", "2d", "1/3", "2/3", 0.406]]}}, "values": {"volume_Å3_per_atom": 24.69, "density_g_per_cm3": 5.22, "formation_energy_eV_per_atom": -0.563, "band_gap_eV": 0.0, "magnetic_order": "none"}, "measured": ["Measured at an unlisted temperature: a = 4.104 Å and c = 5.165 Å (Zeitschrift für Naturforschung B 34, 524, 1979; COD 7221212). That crystal was made under high pressure. The relaxed volume is 1.7% smaller. In the measured cell, the relaxed fractional coordinates put every atom within 0.03 Å of its measured place."], "notes_on_the_results": {"notes": ["Relaxed SrGe₂: space group P-3m1, 3 atoms in the primitive cell, 24.69 Å³ per atom, 5.22 g/cm³", "Neighbours: Sr has 6 Ge at 3.13 Å [octahedron, angles 82 to 98°]. Ge has 3 Ge at 2.57 Å and 3 Sr at 3.13 Å.", "Formation energy: −0.563 eV per atom, from fcc Sr (space group Fm-3m) and Ge (space group Fd-3m).", "Magnetism: no moments survive from a start with parallel spins.", "Band gap (revPBE+D3): none, as the valence and conduction bands overlap, by at least 0.44 eV. The density of states at the Fermi level, averaged over about 0.1 eV, is 0.12 per eV per atom."]}, "run_times": {"this_calculation": ["revPBE+D3 single point, 3 runs (3 atoms): from 4 s (525 k-points, light settings) to 5 s (525 k-points, spin-polarised, light settings) on 4 vCPUs, summing to 14 s.", "revPBE+D3 relaxation (3 atoms, 486 k-points, 7 steps): 8 s on 4 vCPUs (Intel Xeon).", "revPBE+D3 relaxation (3 atoms, 3,328 k-points, 5 steps): 6 s on 16 vCPUs (AMD EPYC).", "revPBE+D3 single point with band energies, 4 runs (3 atoms, 800 k-points): from 3 s (bands at 43 k-points) to 10 s (bands at 330 k-points) on 4 vCPUs (AMD EPYC), summing to 28 s.", "s-dftd3, D3 dispersion energies at several volumes (3 atoms): 1 s on 4 vCPUs (Intel Xeon).", "Together these used 5.0 vCPU-minutes."]}}